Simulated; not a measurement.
{"formula": "CuSb2Xe4F20", "space_group": "I-4", "property": "magnetic ground state among collinear orders", "method": {"name": "r²SCAN+U+rVV10 (U = 3 eV on Cu)", "program": "dft", "known_error": "It can choose the wrong order, or give one to a crystal that really has none, and on three antiferromagnets of divalent Cu in our tests, r²SCAN with a U made the strongest coupling 1.3 to 1.9 times the measured one. Its competing phases and elements may have used one too. Put on one zero, their energies agreed within 0.13 meV per atom in nine of ten, but about one magnetic run in fifty ended in another state."}, "notes": ["The moments are spins alone, and a site's is that within a sphere whose radius is about 0.4 of its atom's shortest bond.", "A label such as F3 counts that element's sites, in the structure's order.", "The values with spin–orbit coupling rest on a further run, with no atom moved and the spins started along c. All the others leave it out.", "In our tests on five chlorides and bromides, the gap in r²SCAN with a U was up to 1.5 eV too narrow. We have tested no fluoride, whose gap may be several eV too narrow.", "With spin–orbit coupling a gap in r²SCAN+U+rVV10 is usually too narrow, so it needn't be nearer the real one than the gap without."], "caution": "Some of these results are doubtful; see the notes after them.", "values": {"magnetic_order": "ferromagnetic", "kind_of_order_is_decided_in_this_method": false, "net_moment_μB_per_formula_unit": 1.0, "magnetisation_T": 0.025, "site_moments_μB": {"Cu": 0.8, "F3": 0.04}, "with_spin_orbit": {"sizes_of_spin_moments_μB": {"Cu": 0.8}, "net_spin_moment_μB_per_formula_unit": 1.0}, "without_it_on_the_same_k_points": {"sizes_of_spin_moments_μB": {"Cu": 0.8}, "net_spin_moment_μB_per_formula_unit": 1.0}}, "structure": {"cell": {"a": 10.735, "c": 8.233}, "sites": [["Cu", "2a", 0, 0, 0], ["Sb", "2b", 0, 0, 0.5], ["Sb", "2c", 0, 0.5, 0.25], ["Xe", "8g", 0.1552, 0.2728, 0.8677], ["F", "4e", 0, 0, 0.267], ["F", "4f", 0, 0.5, 0.0192], ["F", "8g", 0.0263, 0.1765, 0.0164], ["F", "8g", 0.0507, 0.1683, 0.503], ["F", "8g", 0.117, 0.6316, 0.2557], ["F", "8g", 0.1365, 0.7682, 0.7755]], "relaxed_in": "r²SCAN+U+rVV10 (U = 3 eV on Cu)", "starting_structure": "a measured one from the Crystallography Open Database"}, "ground_state": {"method": "r²SCAN+U+rVV10", "program": "dft", "energy_above_hull_meV_per_atom": 0}, "notes_on_the_results": {"notes": ["Its volume ends 7% smaller than in the measured structure from which it began. The calculation leaves out thermal and zero-point expansion.", "The magnetic order is undecided, since the lowest states are too close to rank with confidence. One of them has opposed spins and no net moment, and the values are for another. The spins lie 8.2 Å or more apart and hardly couple, so they would be paramagnetic at all but the lowest temperatures.", "This is the lowest state found from five collinear starts. With the full k-points, and relaxed only where that promised a gain, the best other state, in which the share of Cu–Cu pairs that are opposed is none at 8.23 Å and half at 8.64 Å, lies within 0.1 meV per Cu of it.", "The electrons with a U may settle in several states, and this is the lowest that a search found in this cell."]}}